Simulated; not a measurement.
{"kind": "the pinning of a ferroelectric domain wall by a point defect", "material": "Hf₀.₅Zr₀.₅O₂ (ordered, in planes that alternate along c)", "phase": "the polar orthorhombic phase (Pca2₁), with its long axis a, its polar and spacer layers of oxygen stacked along b, and its polar axis c. Its non-polar parent is taken as the cubic fluorite", "condition": "a bulk crystal strained across its polar axis, by +1% in both directions, with c relaxed, as in a film", "wall": "180° wall on (010), with the tetragonal pattern reversed and the polar layers in register, which is locally Pbca", "domains": "B is A under the operation (a,b,−c) about a cation's site of the cubic fluorite. The tetragonal pattern is the oxygen columns' alternating shift along a.", "route": "As the wall moves, the threefold oxygens pass through the cations' plane, into the next tetrahedron along c. A layer that is half switched shears towards the monoclinic phase, and isn't counted as a form of this wall.", "defect": "N in place of O, with a charge of −1", "site": "at (0.25, 0.25, 0.25) of the non-polar parent's cell. The oxygen's site has 4 cation neighbours in A and 4 in B", "method": "Plane-wave PAW DFT at 0 K, with no applied field and no zero-point energy, in our DFT code, whose builds are named with the runs below. The main method is r²SCAN+rVV10, on whose forces the structures were relaxed. The periodic cell has 168 sites and two walls, and is 36 Å long. Its vectors are held at the clean cell's, midway through a step. The defect repeats every 7.3 Å along the wall, one to 53 Å², and every energy is for that area. A uniform background balances its charge, with no correction. Its images make a charged sheet, whose field can attract a wall that is more polarisable than a domain. One wall was put at 4 places, 5.1 Å apart. At each, the defect began on its own site, wherever the switching had carried that, and its diffusion wasn't searched. Deep in a domain the defect lies 10.2 Å or more from either wall. Each time DFT relaxed it, the learned potential PET-MAD then relaxed 11 shaken copies, and DFT tried the lowest other forms that it found, and those from the wall's other places, if any. PET-MAD also relaxed up to 12 starts each time with one nearby oxygen moved by about 1 Å. DFT tried up to three low forms from those, and any like forms from the other places, short of a hop, which lowered none of the structures. A wall's stated distance leaves out any slide or lean of under a fifth of a step. At its lowest place, the host's moves and any empty site count from a clean cell whose wall lies only about there, which can shift them by 0.1 Å or more. A climbing elastic band joins each place to the next. It began on the clean wall's path, and on another too where PET-MAD found a lower one from other orders of the moving rows. The values in r²SCAN, PBEsol, LDA and HSE06 are single points on the main method's structures, stretched to each one's own lattice, which tend to agree better than separate relaxations would. Our DFT code's energies are on a shifted 2×2×1 k-mesh, at a cutoff of 540 eV (510 in HSE06). Its search for lower electronic states was on for each of those points, which were closed shells, without spin.", "numerical_checks": "For 55 cases in AlN, GaN and ZnO, a cell of 1.5 or 2 times the area, with longer columns, changed 54 bindings by 0.012 eV on average (7% of their mean size, and 0.15 eV at most, though some under 0.04 eV rose by half or more), and one by 0.22 eV, or 46% (GaN's N vacancy with a charge of +3, which took another form in the wider cell). But the barrier through the defect, less the clean wall's, fell in 46 of the 47 that have one, on average by about 100% of its mean size, and in nine enough to change its sign. For three defects in PbTiO₃, at 2.25 times the area, those two changes were 27% and 87%. For six at HfO₂'s Pbca wall, at twice the area, they were 7% and 104%, and for a charged vacancy the second changed sign. At another of HfO₂'s (010) walls three bindings fell by 8 to 38%, most for a charged vacancy that had held the wall partway through a step. So barriers, and such bindings, hold only for the cell that is named. Other walls of fluorites, and the niobates, hadn't been compared so. In 16 cases VASP's bindings on the same structures differed by 4% on average. Three times as many shaken copies changed none of 15 defects in AlN, HfO₂ and PbTiO₃ by over 1 meV, but shakes can miss a lower form altogether. Only fluorites can have had such starts, and the method says if they did. ", "series": ["The 180° wall on (010), with the tetragonal pattern reversed and the polar layers in register, which is locally Pbca, moving so that the threefold oxygens pass through the cations' plane, into the next tetrahedron along c, in Hf₀.₅Zr₀.₅O₂ (ordered, in planes that alternate along c), a bulk crystal strained across its polar axis, by +1% in both directions, with c relaxed, as in a film, with a defect at (0.25, 0.25, 0.25) of the non-polar parent's cell, in a supercell of 168 sites, changing the defect", "The 180° wall on (010), with the tetragonal pattern reversed and the polar layers in register, which is locally Pbca, moving so that the threefold oxygens pass through the cations' plane, into the next tetrahedron along c, in Hf₀.₅Zr₀.₅O₂ (ordered, in planes that alternate along c), with N in place of O, with a charge of −1, at (0.25, 0.25, 0.25) of the non-polar parent's cell, changing the biaxial strain"], "lab_check": "No measured wall energy, barrier or binding energy was found for HfO₂ or ZrO₂, so these values are unchecked. Of the first twelve 180° walls calculated in Hf₀.₅Zr₀.₅O₂, the main method's lowest is the one that is locally Pbca, which is the one that has been imaged (PMC8814215). That is a weak test, since earlier calculations agree. A preprint's line scans find more La at two of HfO₂'s walls than in the domains (arXiv:2603.15041), and our mark, set beforehand, was that La paired with a vacancy binds by over 0.05 eV at more than half of the walls. It does so at four of the six that were calculated, one of them by only 0.07 eV, and the other two give no binding, since the vacancy hops. That too is weak, as it tests only a sign, and our rule for telling a hop was settled after those runs.", "frame": "The wall lies in the xy plane, with the domain A above it and B below, and a step moves it upwards, so that B grows. From the non-polar parent, A's cations are shifted against its anions towards +x, and B's towards −x, and at a 90° wall both towards +z as well. A row is a line of atoms along x.", "meanings": "The binding energy is how far the lowest of the wall's places lies below the defect deep in the domain that it prefers. It's about zero or negative for a defect that repels the wall. It's counted from the named site, and another may be far lower even in a domain. The highest climb is the largest rise from any place to a later one as the wall passes, where steps beyond those calculated are taken to have the clean barrier.", "binding_energy_eV": {"r²SCAN+rVV10": 0.021, "r²SCAN": 0.035, "PBEsol": 0.021, "LDA": 0.009, "HSE06": 0.046}, "energy_deep_in_B_less_that_deep_in_A_eV": {"r²SCAN+rVV10": -0.005, "r²SCAN": -0.005, "PBEsol": -0.009, "LDA": -0.008, "HSE06": -0.006}, "clean_wall's_barrier_eV": {"r²SCAN+rVV10": 0.78, "r²SCAN": 0.82, "PBEsol": 0.762, "LDA": 0.783, "HSE06": 0.897}, "barrier_of_the_step_through_the_defect_upwards_and_downwards_eV": {"r²SCAN+rVV10": [0.801, 0.791], "r²SCAN": [0.848, 0.825], "PBEsol": [0.787, 0.777], "LDA": [0.801, 0.805], "HSE06": [0.93, 0.898]}, "highest_climb_to_pass_the_defect_upwards_and_downwards_eV": {"r²SCAN+rVV10": [0.859, 0.877], "r²SCAN": [0.894, 0.924], "PBEsol": [0.833, 0.855], "LDA": [0.862, 0.875], "HSE06": [0.967, 1.008]}, "agreement": "The methods agree on the sign of the defect's binding energy to the wall, and span 80% of the largest value. Every method puts the barrier of the step through the defect, as the mean of its two directions, less the clean wall's within 0.02 of zero. The methods agree on the sign of the highest climb to pass the defect, in the harder direction, less the clean wall's barrier, and span 17% of the largest value.", "as_the_wall_passes": {"states": ["defect deep in A", "wall 5.1 Å below the defect", "top of band 1", "wall 0.0 Å below the defect", "top of band 2", "wall 5.1 Å above the defect", "top of band 3", "wall 10.2 Å above the defect", "defect deep in B"], "energies_eV": {"r²SCAN+rVV10": [0.0, -0.008, 0.851, -0.026, 0.775, -0.016, 0.784, -0.005, -0.005], "r²SCAN": [0.0, -0.01, 0.883, -0.04, 0.807, -0.018, 0.824, -0.005, -0.005], "PBEsol": [0.0, -0.008, 0.825, -0.03, 0.757, -0.02, 0.763, -0.009, -0.009], "LDA": [0.0, -0.004, 0.857, -0.014, 0.788, -0.017, 0.786, -0.007, -0.008], "HSE06": [0.0, -0.011, 0.956, -0.052, 0.878, -0.02, 0.902, -0.007, -0.006]}}, "in_r²SCAN+rVV10": {"clean_wall_energy_mJ_per_m2": -9, "single_domain": {"lattice_Å": {"a": 5.303, "b": 5.089, "c": 5.032}, "tensile_stress_GPa": {"a": 4.4, "b": 4.6, "c": 0.0}, "change_of_polarisation_as_the_wall_passes_by_Berry_phases_µC_per_cm2": 136.8}, "deep_in_A": {"N in place of O": {"distances_to_the_nearest_counter_ions_Å": [2.09, 2.11, 2.17, 2.19], "Bader_charge": -1.7}, "furthest_move_of_a_host_atom": "O, by 0.08 Å"}, "deep_in_B": {"N in place of O": {"distances_to_the_nearest_counter_ions_Å": [2.1, 2.1, 2.17, 2.18], "Bader_charge": -1.7}, "furthest_move_of_a_host_atom": "O, by 0.08 Å"}, "at_the_lowest_of_the_wall's_places": {"N in place of O": {"distances_to_the_nearest_counter_ions_Å": [2.11, 2.13, 2.14, 2.16], "Bader_charge": -1.7}, "furthest_move_of_a_host_atom": "Zr, by 0.08 Å"}}, "from_the_last_filled_level_to_the_first_empty_one_on_the_k-mesh_deep_in_A_deep_in_B_and_at_the_lowest_place_eV": {"about": "The charged sheet bends the bands across this cell, which can narrow these by 1 eV or more, and in a squat cell its images can widen them. So they're neither the crystal's gap nor a lone defect's level.", "r²SCAN+rVV10": [3.55, 3.56, 3.56], "HSE06": [4.5, 4.5, 4.51], "with_the_walls_and_no_defect": {"r²SCAN+rVV10": 4.58, "HSE06": 5.7}}, "structure_in_r²SCAN+rVV10": {"about": "The atoms within 3.9 Å of the defect at the lowest of the wall's places, in Å from it.", "atoms": ["N 0.000 0.000 0.000", "Zr 1.242 1.071 -1.334", "Hf -1.266 1.432 0.932", "Zr 1.207 -1.509 0.925", "Hf -1.233 -1.168 -1.332", "O -2.545 -0.101 0.005", "O 2.572 -0.109 0.012", "O 0.590 -0.717 -2.411", "O -0.026 2.589 -0.427", "O -0.034 -2.783 -0.433", "O -0.677 0.572 2.731", "O -0.645 -2.106 1.985", "O -1.934 0.546 -2.403", "O 1.897 1.927 1.948", "O 1.870 -0.725 2.726", "O 2.498 -2.650 -0.442", "O -2.525 -2.641 -0.395", "O 2.507 2.662 -0.395", "O -2.535 2.654 -0.442", "O 0.597 1.930 -3.132", "O -0.620 3.199 1.978"]}, "run_times": ["r²SCAN+rVV10 relaxation of the unit cell in our DFT code, with starts or steps proposed by the learned potential PET-MAD, and its Berry phases, 2 runs (12 atoms): 55 to 118 s each on 8 vCPUs (AMD EPYC).", "r²SCAN+rVV10 relaxations and elastic bands of a clean wall in our DFT code, with starts or steps proposed by the learned potential PET-MAD and a rough term for long-range fields (84 atoms): 1,960 s on 16 vCPUs (AMD EPYC).", "r²SCAN+rVV10 single points in our DFT code, with a search for lower electronic states, 3 runs (84 to 168 atoms): 310 to 1,502 s each on 16 vCPUs (AMD EPYC, Intel Xeon).", "r²SCAN+rVV10 relaxations and elastic bands of the clean wall in the defect's cell, in our DFT code, with starts or steps proposed by the learned potential PET-MAD (168 atoms): 2,421 s on 16 vCPUs (AMD EPYC).", "r²SCAN+rVV10 relaxations of the defect with the wall at one place, in our DFT code, with starts or steps proposed by the learned potential PET-MAD, 6 runs (168 atoms): 169 to 499 s each on 16 vCPUs (AMD EPYC, Intel Xeon).", "r²SCAN+rVV10 relaxations in our DFT code, where the defect's forms at the wall's places differed, from each other's: 13 s on 16 vCPUs (Intel Xeon).", "a search by the learned potential PET-MAD for forms of the defect with one anion moved far, and r²SCAN+rVV10 relaxations in our DFT code of any low ones, 6 runs: 93 to 210 s each on 16 vCPUs (AMD EPYC, Intel Xeon).", "r²SCAN+rVV10 elastic bands of one step of the wall, in our DFT code, with starts or steps proposed by the learned potential PET-MAD, 3 runs (168 atoms): 966 to 2,796 s each on 16 vCPUs (Intel Xeon).", "r²SCAN relaxation of the unit cell in our DFT code, with starts or steps proposed by the learned potential PET-MAD, and its Berry phases, 2 runs (12 atoms): 61 to 97 s each on 8 vCPUs (AMD EPYC).", "r²SCAN single points in our DFT code, with a search for lower electronic states, 2 runs (168 atoms): 679 to 1,321 s each on 16 vCPUs (Intel Xeon).", "PBEsol relaxation of the unit cell in our DFT code, with starts or steps proposed by the learned potential PET-MAD, and its Berry phases, 2 runs (12 atoms): 62 to 91 s each on 8 vCPUs (AMD EPYC).", "PBEsol single points in our DFT code, with a search for lower electronic states, 2 runs (168 atoms): 178 to 321 s each on 16 vCPUs (AMD EPYC, Intel Xeon).", "LDA relaxation of the unit cell in our DFT code, with starts or steps proposed by the learned potential PET-MAD, and its Berry phases, 2 runs (12 atoms): 55 to 94 s each on 8 vCPUs (AMD EPYC).", "LDA single points in our DFT code, with a search for lower electronic states, 2 runs (168 atoms): 146 to 525 s each on 16 vCPUs (AMD EPYC, Intel Xeon).", "HSE06 relaxation of the unit cell in our DFT code, with starts or steps proposed by the learned potential PET-MAD, 2 runs (12 atoms): 60 to 105 s each on 8 vCPUs (AMD EPYC).", "HSE06 single points in our DFT code, with a search for lower electronic states, 2 runs (168 atoms): 97 to 176 s each on one H100."]}